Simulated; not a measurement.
{"formula": "YZrP", "space_group": "I4/mmm", "property": "optical response and colour of a metal", "method": {"name": "r²SCAN", "program": "dft", "known_error": "In our tests on 21 metals, its reflectance near 633 nm missed the measured one by 4 percentage points in the median, but by 19 to 28 in copper, TiN and AuAl₂, and in an earlier test by 38 in VN."}, "notes": ["The spectrum is that of independent particles, without local fields or spin–orbit coupling. The free electrons' damping isn't calculated, but taken as 0.1 eV. The transitions between bands are smeared by 0.1 eV, and their lifetimes, which would smooth peaks and dips, are left out.", "A reflectance is a flat surface's at normal incidence, and the colour is that of its mirror reflection in daylight. They and ε are means over polarisations. The film is free-standing and has that mean ε, and the sunlight is AM1.5G. The sphere is far smaller than the wavelength, and a value for a range is a mean over photon energy.", "These are the figures of the magnetic order that is given, and can change much with that order. The plasma energy and colour can be far off if the moments are false.", "The lowest plasmon is taken as the first energy at which ε₁ rises through zero with an ε₂ under 2, or under 5 if that zero is sharp. The strongest peak of energy loss can lie far higher. Over 8 eV ε₁ often grazes zero, so the plasmon can be many eV wide, and another zero could have counted. Its energy hasn't been tested against measurement."], "caution": "The crystal's structure or ground state is in some doubt; see the notes after the results.", "structure": {"cell": {"a": 4.011, "c": 15.608}, "sites": [["Y", "4e", 0, 0, 0.1787], ["Zr", "4c", 0, 0.5, 0], ["P", "4e", 0, 0, 0.3707]], "relaxed_in": "r²SCAN", "starting_structure": "a calculated one from the Alexandria database"}, "values": {"unscreened_plasma_energy_of_free_electrons_eV": 3.72, "least_unscreened_plasma_energy_over_polarisations_eV": 2.46, "polarisation_of_plasmon_and_onset": "across c", "lowest_plasmon_eV": 16.66, "interband_onset_eV": null, "reflectance_percent": {"450 nm": 43, "550 nm": 48, "633 nm": 47, "650 nm": 48}, "permittivity_at_633_nm": {"ε1": 1.2, "ε2": 14}, "interband_ε2": {"0.5 eV": 50, "0.75 eV": 41, "1 eV": 32, "1.25 eV": 22, "1.5 eV": 18, "2 eV": 14, "3 eV": 11, "5 eV": 9.7}, "colour_CIELAB": {"L*": 74, "a*": 0, "b*": 4, "C*": 4}, "sunlight_absorbed_by_an_opaque_piece_percent": 46, "daylight_through_a_10_nm_film_percent": 32, "width_of_hyperbolic_range_eV": 0.0, "absorption_of_a_small_sphere_in_water_um2_per_um3": {"400 to 700 nm": 18, "700 to 1350 nm": 6.7}, "mean_interband_ε2_from_800_to_2500_nm": 31}, "ground_state": {"method": "r²SCAN", "program": "dft", "energy_above_hull_meV_per_atom": 73, "magnetic_order": "ferromagnetic", "kind_of_order_is_decided_in_this_method": false}, "notes_on_the_results": {"notes": ["The free electrons' plasma energy is 3.72 eV (4.2 across c and 2.5 along c). The plasmon is given for light polarised across c, where the crystal conducts best. That polarisation's ε₁ first rises through zero at 2.48 eV, but with an ε₂ of 10 that is too damped to count as a plasmon. The lowest zero that is sharp, or has little loss, is the plasmon at 16.66 eV.", "For light polarised across c, the ε₂ of the transitions between bands is already over 1 at 0.3 eV, the lowest energy that is looked at, so no onset is given. A clear window, in which it stays under 1 just above the plasmon, is looked for only where the plasmon lies under 5 eV.", "At 633 nm, by axis, ε is −0.68 + 14i across c and 4.8 + 15i along c. Depending on the polarisation, it reflects 49% across c and 45% along c, a contrast of 4 points.", "The absorption of a small sphere of it in water has no strong, clear peak between 0.5 and 5 eV, but rises to 44 μm² per μm³ by 5 eV. The sphere's plasmon needs ε₁ near −3.5 and a small ε₂.", "From 0.47 eV to 2.48 eV, ε₁ is negative for one polarisation and positive for another, and that is the widest of several such stretches. But to count as hyperbolic it has to be larger in size than ε₂ in both, and no such range is 0.05 eV wide. Within that stretch it comes nearest at 1.24 eV, where ε is −11 + 23i across c and 7.2 + 21i along c.", "The remaining notes are on the crystal's structure and ground state.", "The magnetic order is undecided, since the lowest states are too close to rank with confidence. DFT often gives a metal weak moments that the real one lacks, so this one's may not be real."]}, "run_times": {"this_property": ["r²SCAN single point with independent-particle optics (6 atoms, 784 k-points, 392-point k-mesh for the optics, 86 bands, k·p interpolation between the k-points, spin-polarised): 75 s on 4 vCPUs (AMD EPYC)."]}}